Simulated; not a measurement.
{"formula": "HfCu5Zn7", "space_group": "Imm2", "property": "electric field gradients and quadrupole couplings", "method": {"name": "r²SCAN", "program": "dft", "known_error": "In our tests on 74 crystals, 83 quadrupole couplings of various elements lay typically 10% from the measured ones, and within 25% four times in five, though small ones can be far off."}, "notes": ["The gradients are for atoms at rest. Vzz is the tensor's principal value of largest size. A coupling is the size of eQVzz/h, for the isotope's tabulated quadrupole moment Q (Stone, IAEA, INDC(NDS)-0833, 2021). A site's number counts its element's sites in the structure's order.", "Spin–orbit coupling is left out, which can move the gradients at and beside Hf. In our tests it moved some heavy elements' by next to nothing, and Bi's in Bi₂Se₃ by over half."], "caution": "Some of these results are doubtful; see the notes after them.", "values": {"sites": {"Hf": {"Vzz_1e21_V_per_m2": 6.0, "asymmetry": 0.28, "isotope": "177Hf", "quadrupole_coupling_size_MHz": 489, "highest_NQR_line_MHz": 104}, "Cu1": {"Vzz_1e21_V_per_m2": -3.56, "asymmetry": 0.59, "Vzz_axis": "along b", "isotope": "63Cu", "quadrupole_coupling_size_MHz": 19.0, "highest_NQR_line_MHz": 10.0}, "Cu2": {"Vzz_1e21_V_per_m2": 2.64, "asymmetry": 0.59, "Vzz_axis": "at 86° to its shortest bond (to Cu)", "isotope": "63Cu", "quadrupole_coupling_size_MHz": 14.0, "highest_NQR_line_MHz": 7.42}, "Zn1": {"Vzz_1e21_V_per_m2": 2.07, "asymmetry": 0.55, "isotope": "67Zn", "quadrupole_coupling_size_MHz": 6.12, "highest_NQR_line_MHz": 1.74}, "Zn2": {"Vzz_1e21_V_per_m2": 1.46, "asymmetry": 0.54, "isotope": "67Zn", "quadrupole_coupling_size_MHz": 4.31, "highest_NQR_line_MHz": 1.23}, "Zn3": {"Vzz_1e21_V_per_m2": 4.16, "asymmetry": 0.7, "isotope": "67Zn", "quadrupole_coupling_size_MHz": 12.3, "highest_NQR_line_MHz": 3.41}, "Zn4": {"Vzz_1e21_V_per_m2": -3.99, "asymmetry": 0.94, "isotope": "67Zn", "quadrupole_coupling_size_MHz": 11.8, "highest_NQR_line_MHz": 3.15}, "Zn5": {"Vzz_1e21_V_per_m2": 2.96, "asymmetry": 0.58, "isotope": "67Zn", "quadrupole_coupling_size_MHz": 8.72, "highest_NQR_line_MHz": 2.47}}}, "structure": {"cell": {"a": 4.853, "b": 8.525, "c": 8.47}, "sites": [["Hf", "2a", 0, 0, 0], ["Cu", "2b", 0, 0.5, 0.2926], ["Cu", "8e", 0.2489, 0.2495, 0.7589], ["Zn", "2a", 0, 0, 0.3493], ["Zn", "2a", 0, 0, 0.6606], ["Zn", "2b", 0, 0.5, 0.7219], ["Zn", "4d", 0, 0.2935, 0.5062], ["Zn", "4d", 0, 0.3469, 0.0122]], "relaxed_in": "r²SCAN", "starting_structure": "a calculated one from the Alexandria database"}, "ground_state": {"method": "r²SCAN", "program": "dft", "energy_above_hull_meV_per_atom": 20, "magnetic_order": "none"}, "notes_on_the_results": {"notes": ["By Löwdin's projections, Cu1's d orbitals hold 9.78 electrons, and dxy + dx²−y² − (dxz + dyz)/2 − dz² is −0.01, with z along the axis of Vzz; Cu2's d orbitals hold 9.79 electrons, and dxy + dx²−y² − (dxz + dyz)/2 − dz² is −0.02, with z along the axis of Vzz. These counts move charge from anions to cations, so they compare only between sites with like neighbours, and to about 0.03 electron. A positive imbalance makes Vzz more positive, but uneven p orbitals, which aren't counted, often outweigh it.", "At Hf, Zn1, Zn2, Zn3, Zn4 and Zn5, a coarser mesh of k-points may change the gradient by up to a quarter, or by 0.04 × 10²¹ V/m² where it is small.", "Where the asymmetry is near 1, Vzz's sign and axis say little."]}, "run_times": {"this_property": ["r²SCAN single point with electric field gradients, 2 runs (13 atoms): 40 s (500 k-points) and 67 s (1,215 k-points) on 16 vCPUs (Intel Xeon).", "r²SCAN single point (13 atoms, 500 k-points): 29 s on 16 vCPUs (AMD EPYC).", "Together these used 36 vCPU-minutes."]}}